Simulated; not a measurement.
{"formula": "Cs2KCu2Br6", "space_group": "C2/m", "property": "relaxed structure and formation energy", "method": {"name": "r²SCAN+U+rVV10 (U = 3 eV on Cu)", "program": "dft", "known_error": "On oxides, oxysalts and halides of mono- and divalent Cu in our tests, each left out of the fit of its elements' energies, it missed measured formation enthalpies by 0.02 eV per atom on average. Its competing phases and elements may have used any of our builds. Put on one zero, their energies agreed within 0.13 meV per atom in nine of ten, but about one magnetic run in fifty ended in another state."}, "notes": ["The hull is built from a list of measured and predicted phases of these elements, in the same method. Most of those were relaxed by a learned potential and then loosely by DFT, which in a few left the potential's cell as it was.", "The energies of the metals with a U, and of O₂, F₂ and Cl₂, each have a shift that is fitted to measured formation enthalpies.", "The states at the Fermi level are averaged over about 0.1 eV.", "A label such as Br1 counts that element's sites, in the structure's order.", "The formation energy is relative to bcc Cs, bcc K, Cu's fitted energy and solid Br₂.", "Our list of phases has no other structure of this formula, so none was compared.", "r²SCAN+U+rVV10 can choose the wrong magnetic order, or give one to a crystal that really has none."], "caution": "Some of these results are doubtful; see the notes after them.", "structure": {"cell": {"a": 13.702, "b": 7.466, "c": 8.645, "beta": 117.47}, "sites": [["Cs", "4i", 0.2196, 0, 0.7221], ["K", "2a", 0, 0, 0], ["Cu", "4i", 0.4514, 0, 0.3068], ["Br", "4i", 0.2604, 0, 0.1737], ["Br", "8j", 0.0583, 0.2496, 0.3296]], "relaxed_in": "r²SCAN+U+rVV10 (U = 3 eV on Cu)", "before_relaxation": {"source": "a calculated one from the Alexandria database", "space_group": "C2/m", "cell": {"a": 13.899, "b": 7.607, "c": 9.449, "beta": 116.7}, "sites": [["Cs", "4i", 0.2025, 0, 0.6985], ["K", "2a", 0, 0, 0], ["Cu", "4i", 0.4514, 0, 0.2514], ["Br", "4i", 0.2643, 0, 0.1287], ["Br", "8j", 0.0615, 0.2493, 0.3145]]}}, "values": {"formation_energy_eV_per_atom": -1.285, "energy_above_hull_meV_per_atom": 64, "band_gap_eV": 0.0, "states_at_fermi_level_per_eV_per_atom": 0.32, "unenhanced_sommerfeld_coefficient_mJ_per_K2_per_mol_of_atoms": 0.76, "density_g_per_cm3": 3.86, "volume_Å3_per_atom": 35.67, "magnetic_order": "ferromagnetic", "kind_of_order_is_decided_in_this_method": false, "net_moment_μB_per_formula_unit": 1.0, "dimensions_of_bonding": 3, "is_polar": false, "nearest_neighbours_Å": {"Cu–Br": 2.32, "K–Br": 3.17, "Cs–Br": 3.6}, "neighbours": {"Cs": "9 Br at 3.60 to 4.07 Å", "K": "6 Br (2 at 3.17 and 4 at 3.18 Å) [KBr₆ octahedron, angles 72 to 108°]", "Cu": "3 Br (1 at 2.32 and 2 at 2.33 Å) and 1 Cu at 2.97 Å [CuBr₃, with angles of 107 and 124°]", "Br1": "1 Cu at 2.32 Å, 1 K at 3.17 Å and 3 Cs (1 at 3.68 and 2 at 3.82 Å)", "Br2": "1 Cu at 2.33 Å, 1 K at 3.18 Å and 3 Cs (1 at 3.60, 1 at 3.77 and 1 at 4.07 Å)"}, "lowest_mixture_of_other_formulas": [{"formula": "CsCuBr3", "space_group": "C222_1", "share_of_atoms": 0.455, "formation_energy_eV_per_atom": -1.125, "structure_is_from": "the Materials Project"}, {"formula": "Cs3Cu2Br5", "space_group": "Pnma", "share_of_atoms": 0.227, "formation_energy_eV_per_atom": -1.463, "structure_is_from": "the Materials Project"}, {"formula": "KBr", "space_group": "Fm-3m", "share_of_atoms": 0.182, "formation_energy_eV_per_atom": -1.979, "structure_is_from": "the Materials Project"}, {"formula": "CsCu2Br3", "space_group": "Cmcm", "share_of_atoms": 0.136, "formation_energy_eV_per_atom": -1.062, "structure_is_from": "the Materials Project"}], "energy_above_that_mixture_meV_per_atom": 64}, "notes_on_the_results": {"notes": ["DFT reaches this structure both by itself and after a learned potential has taken the relaxation's first steps. No distortion of lower symmetry was looked for, except any that an order of spins or orbitals brings, so the crystal may be unstable against one.", "Another state ties with parallel spins, which are shown by convention.", "The crystal's relaxation moved far from the starting structure.", "The magnetic order is undecided, since the lowest states are too close to rank with confidence.", "Occupations of the d shells' natural orbitals, out of 1 for each spin, with U = 3 eV on Cu: Cu, majority 1.00 × 2, 0.99 × 3 and minority 1.00 × 2, 0.99, 0.98, 0.77.", "The electrons with a U may settle in several states, and this is the lowest that a search found in this cell.", "Its Fermi level lies about 0.3 eV below a gap of about 3.1 eV, with 1 hole between them for every 11 atoms.", "The crystal comes out as a metal with its U, which suits insulators: a U favours moments, and an order of charges or orbitals that would open a gap can be missed."]}, "run_times": {"relaxation_and_ground_state": ["The learned potential PET-MAD, first guess at the structure, which DFT may not use (11 atoms): 12 s on 4 vCPUs (AMD EPYC).", "r²SCAN+U+rVV10 single point, 7 runs (11 atoms): from 13 s to 21 s (both of those: 3×3×3 k-mesh, spin-polarised) on 4 vCPUs (Intel Xeon), summing to 1.9 min.", "r²SCAN+U+rVV10 single point, 25 runs (spin-polarised, light settings): from 5 s (11 atoms, 72 k-points) to 1.7 min (44 atoms, 32 k-points) on 16 vCPUs, summing to 7.6 min.", "r²SCAN+U+rVV10 search for the lowest filling of the orbitals, 3 runs (11 atoms, spin-polarised, light settings): from 32 s (8 k-points) to 2.6 min (9 k-points) on 4 vCPUs (Intel Xeon), summing to 5.6 min.", "r²SCAN+U+rVV10 relaxation, 8 runs (spin-polarised): from 9 s (11 atoms, 36 k-points, 2 steps) to 76 s (11 atoms, 100 k-points, 10 steps) on 16 vCPUs (Intel Xeon), summing to 5.5 min.", "r²SCAN+U+rVV10 single point with band energies, 2 runs (11 atoms, 240 k-points, spin-polarised): 24 s (bands at 21 k-points) and 48 s (bands at 185 k-points) on 16 vCPUs (Intel Xeon).", "Together these used 4.3 vCPU-hours."]}}